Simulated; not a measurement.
{"formula": "Dy2O3", "space_group": "Ia-3", "property": "point defect", "of": {"defect": "Na on Dy's site", "site": ["Dy", "8a", 0, 0, 0]}, "method": {"name": "DD-RSH-CAM supercell at one k-point, with the atoms relaxed from where r²SCAN left them after a search in PBEsol, and corrected for its size, with r²SCAN's changes of energy in a larger supercell of 160 atoms", "program": "VASP 6.6.1, with our DFT code for the band gap and the permittivities, and pydefect 0.10.1 for the correction", "known_error": "This sort of defect wasn't checked systematically, but donors' levels deeper than 0.1 eV were 0.4 eV from measured ones on average, and anion vacancies' 0.2 eV; those tests had no larger supercell and no relaxation in the hybrid. This method failed a later check on impurities of many sorts, though it would have passed without the cases in Ge. It missed 6 of 24 measured levels, and we allowed at most a fifth. With each missed one put at a band edge, it was off by 19% of the gap on average, and a guess of mid-gap by 28%. That leaves out 82 more, which it hadn't settled or hadn't been run for. Of the 17 in hosts other than Ge it missed 3, and was off by 14%, against that guess's 25%."}, "notes": ["In our tests on nine oxides of Zn, Cd or main-group metals, DD-RSH-CAM's gap was always wider than the measured one, by 0.7 eV on average. So this gap may be too wide, and levels may lie nearer one edge or both than is given.", "The remaining notes are on the crystal's structure and ground state.", "Dy is calculated as trivalent, with its 4f electrons held in the core, so their moment and levels are left out. Its PAW file is pslibrary's, regenerated with an added f projector that was set by agreement with VASP.", "The gap in r²SCAN is usually too narrow, but the 4f levels that are left out, above all Pr's and Tb's, can really lie inside a wide gap, and make the real one narrower still."], "caution": "Some of these results are doubtful; see the notes after them.", "values": {"host_band_gap_eV": 6.91, "stable_charges": [3, 2, -1, -2], "further_charges_may_be_stable": true, "transition_levels": [{"charges": "+3/+2", "above_valence_band_eV": 1.02, "below_conduction_band_eV": 5.89}, {"charges": "+2/-1", "above_valence_band_eV": 2.01, "below_conduction_band_eV": 4.9}, {"charges": "-1/-2", "above_valence_band_eV": 2.43, "below_conduction_band_eV": 4.48}], "capture_of_a_carrier": {"charge_before": -1, "captures": "electron", "zero_phonon_line_eV": 4.48, "relaxation_energy_eV": 1.47, "mean_phonon_energy_meV": 43, "huang_rhys_factor": 34.1, "classical_barrier_to_nonradiative_capture_eV": 1.54, "emission_peak_if_radiative_eV": 3.01, "emission_width_at_300_K_eV": 0.72}}, "structure": {"cell": {"a": 10.598}, "sites": [["Dy", "8a", 0, 0, 0], ["Dy", "24d", 0.2825, 0, 0.25], ["O", "48e", 0.0986, 0.141, 0.6295]], "relaxed_in": "r²SCAN", "starting_structure": "a calculated one from the Materials Project"}, "ground_state": {"method": "r²SCAN", "program": "our DFT code", "energy_above_hull_meV_per_atom": 0, "magnetic_order_without_4f_moments": "none"}, "notes_on_the_results": {"notes": ["Charges from +4 to −2 were calculated, in a supercell of 80 atoms whose images lie 10.6 Å apart. There, at one mean-value k-point, away from Γ, VASP relaxed 80 defect structures with PBEsol, and then, with r²SCAN, the best at each charge that the defect held. A relaxation stops, often at its first step in the second functional, once it is predicted to gain under 4 meV more in the first or 8 meV in the second, and that gain is counted. One that runs out of steps may have up to 50 meV left. The size correction (after Kumagai and Oba) uses a static permittivity of 12.8. Each of two sites of Dy had its own search through the charges. The numbers here are for the site Dy1, on which the defect costs least in PBEsol at a charge of −2.", "VASP then relaxed the perfect cell and eight of the defect's structures in DD-RSH-CAM, on the same lattice. The perfect cell's atoms moved by up to 0.02 Å, which gained 0.08 eV, and the defect's structures were given the same moves beforehand. The valence-band top is the perfect cell's highest level, moved by r²SCAN's step from its k-point to the true top. The gap of 6.91 eV is DD-RSH-CAM's by our DFT code on r²SCAN's structure, plus the 0.02 eV by which relaxing widened it at the cell's k-point. The 4f electrons of Dy are held in the core, so any band edge, level or trapping that they would bring is left out. DD-RSH-CAM's share of exact exchange falls from 100% at short range to 26% at long range, which is the inverse of the crystal's electronic permittivity, and is half way between at 0.4 Å.", "With r²SCAN, VASP also relaxed the states that are stable or nearly so in a larger supercell, of 160 atoms whose images lie 15.0 Å apart, and corrected them likewise. That changed their energies by +0.01 eV at 0, −0.01 eV at −1 and −0.01 eV at −2. DD-RSH-CAM wasn't run in that cell, and its energies at those charges are given the same changes.", "As the Fermi level rises through the gap, the defect's charge goes from +3 to +2, then −1, then −2. (+3/+2) lies 1.02 eV above the valence-band top and 5.89 eV below the conduction-band bottom. (+2/−1) lies 2.01 eV above the valence-band top and 4.90 eV below the conduction-band bottom. It takes more than one electron at once (negative U), and there the charge +1 lies 0.10 eV higher and 0 lies 0.19 eV higher. (−1/−2) lies 2.43 eV above the valence-band top and 4.48 eV below the conduction-band bottom.", "Counting from the valence-band top, the study from r²SCAN's energies, in HSE06's gap of 5.5 eV, has (0/−1) unsettled at 0.34 eV; (−1/−2) at 1.48 eV. That puts (−1/−2) 4.01 eV below HSE06's conduction-band bottom. That study's energy at a charge of −1 isn't plain r²SCAN's, whose self-interaction tends to spread a carrier. The trapped hole's energy is taken from its orbital, as calculated in the same structure without that carrier.", "At a charge of −2, it has 6 O at 2.49 Å, where Dy had 6 O at 2.28 Å. At a charge of −1, with one unpaired electron and 82% of the atoms' spin on one O, it has 6 O at 2.39 to 2.61 Å, where Dy had 6 O at 2.28 Å. At a charge of +2, it has 5 O at 2.20 to 2.30 Å, where Dy had 6 O at 2.28 Å (of which 1 O is now 2.69 Å away), and lies 0.6 Å off the site, and one O atom has moved 2.0 Å off its site, and two O have formed a bond of 1.42 Å. At a charge of +3, with three unpaired electrons and 83% of the atoms' spin on three O, it has 6 O at 2.13 to 2.56 Å, where Dy had 6 O at 2.28 Å, and lies 0.5 Å off the site, and one O atom has moved 1.2 Å off its site, and two O have formed a bond of 1.47 Å.", "At a charge of +4 the run of a structure that isn't among the stable ones in r²SCAN didn't finish soundly, and is left out.", "The defect's own relaxation in DD-RSH-CAM gained 1.54 eV at +3, 2.88 eV at +2, 0.53 eV at +1, 0.16 eV at 0, 0.08 eV at −1 and 0.04 eV at −2. With self-interaction taken out, the study in r²SCAN traps a hole 1.48 eV from the valence-band top, at a charge of −1. Methods can differ by half an eV or more on such a carrier, even on one structure.", "At a charge of −1 the defect can capture an electron from the conduction-band bottom, which frees 4.48 eV. The atoms then move, by 3.9 amu^½ Å in mass-weighted distance, and give 1.47 eV to phonons, so the emission peaks at 3.01 eV. Of that relaxation, 0.34 eV is the correction for the cell's size, mostly for the ions' polarisation beyond it. The motion and its forces are only those within the cell. By the forces that set off that motion, the phonons' mean energy is 43 meV, and so the Huang–Rhys factor is 34. That makes the band 0.59 eV wide at half its height in the cold, and 0.72 eV at 300 K. The two states' parabolas cross 1.5 eV up, which is the classical barrier to capture without light. Any error in DD-RSH-CAM's gap passes into these energies. Stiff modes rule the phonons' mean energy, so the Huang–Rhys factor is a lower bound. This hybrid's light wasn't checked against measurement.", "The levels on the other site are only for information, and are from r²SCAN's energies in the first supercell, counted from HSE06's valence-band top. On Dy2 it costs 0.11 eV more in mid-gap, and has (0/−1) unsettled at 0.86 eV; (−1/−2) at 1.55 eV.", "Each charge's spin was chosen at a k-point that splits degenerate levels, and in PBEsol unless another came close there, so a higher one may be the true one. This Na has no valence electron left to give once the defect's charge is −2, so at +2 the further holes are on the host's atoms. Only the nearest neighbours are listed, so longer bonds may be left out. An element's sites are numbered in the order in which the structure lists them.", "The functionals r²SCAN, HSE06 and DD-RSH-CAM agree that this defect can turn negative (an acceptor level), but not on whether it can also turn positive (a donor level): in r²SCAN it is stable at a charge of 0, −1 and −2; in HSE06 at +2, −1 and −2; in DD-RSH-CAM at +3, +2, −1 and −2. A level counts here however deep it is, and needn't dope the crystal. In r²SCAN a state at a disputed charge isn't counted, so that difference may not be real. Further charges may be stable in each. Of the levels that can be compared, (−1/−2) differs most: r²SCAN, HSE06 and DD-RSH-CAM put it 27%, 20% and 35% of the way up their gaps, and differ by 15% of the gap. Levels that aren't settled in r²SCAN are left out of this comparison, and the functionals may differ more on those. These results aren't independent: each hybrid starts from r²SCAN's structures and spins and tries no other charge, and r²SCAN takes HSE06's band edges.", "The remaining notes are on the crystal's structure and ground state.", "Only estimates put some other structures of this formula higher, so one may still be lower. They rest partly on a stored DFT result in VASP's r²SCAN+rVV10, shifted by a fit to the scale of our DFT code's r²SCAN, and partly on a structure that a learned potential relaxed, and DFT didn't."]}, "run_times": {"this_property": ["Our DFT code, r²SCAN DFPT permittivity and Born charges with their ground state (40 atoms, 3×3×3 k-mesh): 87 s on 16 vCPUs (AMD EPYC).", "Our DFT code, RPA@r²SCAN dielectric matrix at one q-point with its ground state (40 atoms, 1 k-point, 2,483 empty bands, 100 eV screening cutoff): 50 s on 16 vCPUs (AMD EPYC).", "Our DFT code, DD-RSH-CAM single point (40 atoms, 2×2×2 k-mesh): 90 s on 16 vCPUs (AMD EPYC).", "Our DFT code, DD-RSH-CAM's screened stand-in single point with band energies (40 atoms, 2×2×2 k-mesh, bands at 2 k-points): 3.1 min on 16 vCPUs (AMD EPYC).", "Our DFT code, r²SCAN single point (40 atoms, 3×3×3 k-mesh): 10 s on 4 vCPUs (AMD EPYC).", "Our DFT code, HSE06 single point with band energies (40 atoms, 2×2×2 k-mesh, bands at 2 k-points): 2.6 min on 16 vCPUs (AMD EPYC).", "Our DFT code, r²SCAN single point with band energies (40 atoms, 32 k-points, bands at 4 k-points): 18 s on 4 vCPUs (AMD EPYC).", "Our DFT code, r²SCAN DFPT Γ-point phonons, permittivity and Born charges with their ground state (40 atoms, 3×3×3 k-mesh): 9.3 min on 16 vCPUs (AMD EPYC).", "pydefect, finite-size charge corrections, 94 runs: 2 to 5 s each on 4 vCPUs, summing to 4.0 min.", "Its runs, timed or not, include those on the perfect crystal, and the semilocal search for the defect's structures."]}}